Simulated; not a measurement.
{"formula": "Ba3SbN", "space_group": "P6_3/mmc", "property": "point defect", "of": {"defect": "N on Sb's site"}, "method": {"name": "DD-RSH-CAM supercell at one k-point, with the atoms held where r²SCAN+rVV10 left them after a search in PBEsol, and corrected for its size", "program": "VASP 6.6.1, with our DFT code for the band gap and the permittivities, and pydefect 0.10.1 for the correction"}, "notes": ["Charges from +4 to −2 were calculated, in a supercell of 50 atoms whose images lie 10.0 Å apart. There, at one mean-value k-point, away from Γ, VASP relaxed 25 defect structures with PBEsol, and then, with r²SCAN+rVV10, the best at each charge that the defect held. A relaxation stops, often at its first step in the second functional, once it is predicted to gain under 4 meV more in the first or 8 meV in the second, and that gain is counted. One that runs out of steps may have up to 50 meV left. The size correction (after Kumagai and Oba) uses a static permittivity of 25 to 49 by axis.", "VASP then ran DD-RSH-CAM on seven of the defect's structures and on the perfect cell, with the atoms held. Those are the states that were stable in r²SCAN or might become so, and the hybrid hasn't tested any other charge. The valence-band top is the perfect cell's highest level, moved by r²SCAN's step from its k-point to the true top, and the gap of 1.5 eV is DD-RSH-CAM's by our DFT code. These values leave out spin–orbit coupling, which narrows the ground state's gap by 0.09 eV. DD-RSH-CAM's share of exact exchange falls from 100% at short range to 11% at long range, which is the inverse of the crystal's electronic permittivity, and is half way between at 0.4 Å.", "An electron that might trap itself beside it wasn't sought. Only the nearest neighbours are listed, so longer bonds may be left out.", "The remaining notes are on the crystal's structure and ground state.", "Without spin–orbit coupling, a narrow gap in r²SCAN+rVV10 of a compound of Sb, Te, Hg or Tl can be too wide as well as too narrow."], "caution": "Some of these results are doubtful; see the notes after them.", "structure": {"cell": {"a": 7.529, "c": 6.627}, "sites": [["Ba", "6h", 0.8396, 0.6792, 0.25], ["Sb", "2c", "1/3", "2/3", 0.25], ["N", "2a", 0, 0, 0]], "relaxed_in": "r²SCAN+rVV10", "starting_structure": "a calculated one from the Materials Project"}, "values": {"host_band_gap_eV": 1.5}, "ground_state": {"method": "r²SCAN+rVV10", "program": "our DFT code", "energy_above_hull_meV_per_atom": 0, "magnetic_order": "none"}, "notes_on_the_results": {"notes": ["The study in r²SCAN has these doubts. The closed shell at a charge of +2 came out unstable beside a stable open one, from whose structure it wasn't started. So a lower form or spin of it may have been missed, and its energy and levels aren't settled. The hybrid ran only on its structures, so a level beside a charge of +2 isn't settled here either.", "A carrier is widely spread in the hybrid. In so small a cell its exchange with itself and the size correction then make its level too deep, so that isn't settled.", "As the Fermi level rises through the gap, the defect's charge seems to go from +3 to 0, then −1. (+3/0) isn't settled, and came out 0.56 eV above the valence-band top and 0.94 eV below the conduction-band bottom. It takes more than one electron at once (negative U), and there the charge +2 lies 0.23 eV higher and +1 lies 0.91 eV higher. (0/−1) isn't settled, and came out 1.31 eV above the valence-band top and 0.19 eV below the conduction-band bottom.", "Counting from the valence-band top, the study from r²SCAN+rVV10's energies, in HSE06's gap of 1.4 eV, has (+3/0) at 0.18 eV. That puts (+3/0) 1.26 eV below HSE06's conduction-band bottom. Not all of that study's levels are settled.", "At a charge of 0, it has 6 Ba at 2.64 to 4.02 Å, where Sb had 12 Ba at 3.77 to 4.01 Å (of which 6 Ba are now 4.58 to 5.25 Å away), and lies 1.4 Å off the site. At a charge of −1, with one unpaired electron and 50% of the atoms' spin on one N, it has 6 Ba at 2.56 to 4.16 Å, where Sb had 12 Ba at 3.77 to 4.01 Å (of which 6 Ba are now 4.64 to 5.53 Å away), and lies 1.7 Å off the site, and 2 Ba atoms have moved 0.6 to 0.7 Å towards the defect's site. At a charge of +3, with one unpaired electron and 83% of the atoms' spin on two N, it has 6 Ba at 2.56 to 4.13 Å, where Sb had 12 Ba at 3.77 to 4.01 Å (of which 6 Ba are now 4.24 to 5.46 Å away), and lies 1.5 Å off the site, and one N atom has moved 1.3 Å towards the defect's site, and two N have formed a bond of 1.36 Å.", "At a charge of +4, DD-RSH-CAM leaves a force of 3.4 eV/Å, net of any in the perfect cell, on an atom of a localised state that misses being stable by 0.34 eV, so that state might gain up to some tenths of an eV by relaxing. At a charge of −1 a carrier has a wide orbital, which in so small a cell gains up to 0.17 eV too much by exchange with itself, so it may be bound that much less.", "The remaining notes are on the crystal's structure and ground state.", "Learned potentials relaxed some other structures of this formula and put them higher, and DFT didn't calculate them, so one may still be lower."], "on_the_method": {"known_error": "This sort of defect wasn't checked systematically, but donors' levels deeper than 0.1 eV were 0.4 eV from measured ones on average, and anion vacancies' 0.2 eV."}}, "run_times": {"this_property": ["Our DFT code, r²SCAN DFPT permittivity and Born charges with their ground state (10 atoms, 80 k-points, 252-point k-mesh for the density and further k-points of its own for the field's response): 31 s on 16 vCPUs (AMD EPYC).", "Our DFT code, RPA@r²SCAN dielectric matrix at one q-point with its ground state (10 atoms, 2 k-points, 1,357 empty bands, 150 eV screening cutoff): 35 s on 16 vCPUs (AMD EPYC).", "Our DFT code, DD-RSH-CAM single point (10 atoms, 4×4×4 k-mesh): 63 s on 16 vCPUs (AMD EPYC).", "Our DFT code, DD-RSH-CAM's screened stand-in single point with band energies (10 atoms, 4×4×4 k-mesh, bands at 2 k-points): 1.7 min on 16 vCPUs (AMD EPYC).", "Our DFT code, r²SCAN single point, 2 runs (10 atoms): 8 s (36 k-points) and 11 s (150 k-points) on 4 vCPUs.", "Our DFT code, r²SCAN single point with band energies, 2 runs (10 atoms, 36 k-points): 10 s (bands at 3 k-points) and 16 s (bands at 40 k-points) on 4 vCPUs (AMD EPYC).", "Our DFT code, HSE06 single point with band energies (10 atoms, 4×4×4 k-mesh, bands at 2 k-points): 89 s on 16 vCPUs (AMD EPYC).", "Our DFT code, r²SCAN single point with band energies (10 atoms, 80 k-points, bands at 4 k-points): 9 s on 4 vCPUs (AMD EPYC).", "Our DFT code, r²SCAN DFPT Γ-point phonons, permittivity and Born charges with their ground state (10 atoms, 80 k-points, 252-point k-mesh for the density and further k-points of its own for the field's response): 62 s on 16 vCPUs (AMD EPYC).", "pydefect, finite-size charge corrections, 36 runs: 2 to 3 s each on 4 vCPUs, summing to 78 s.", "Its runs, timed or not, include those on the perfect crystal, and the semilocal search for the defect's structures."]}}